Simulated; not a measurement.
{"material": "amorphous Si₄O₅N₂", "defect": "C in place of N", "method": "These results are calculated by density functional theory, in the hybrid HSE06 unless a key names another functional. The film is modelled by 6 periodic cells, with no surface, which were chosen from 32 for a low energy, a wide gap and few dangling bonds. First learned NEP potentials quenched them from the melt at about 4 K/ps and a chosen density, with springs against gas molecules, and the learned PET-MAD-S 1.6 annealed those. r²SCAN then aged each by keeping whichever of over 100 local disturbances lowered it, and r²SCAN+rVV10 relaxed it to zero stress. Plain r²SCAN then relaxed its atoms once more. Each site is a random N atom of a cell. The film only relaxes about the defect, and isn't melted or annealed with it, so an impurity that was there during growth may be bonded otherwise. Our plane-wave PAW DFT code relaxed each charge at fixed volume and spin, first in r²SCAN (500 eV) from distorted starts and from the neighbouring charges' structures, and then in HSE06 (450 eV) from the best of those, at the k-point (¼, ¼, ¼), with Γ too for the band edges. Spin–orbit coupling and zero-point motion are left out. Charged cells have Kumagai and Oba's correction, and vertical levels that of Gake et al., both in our own code, with the film's dielectric constants from perturbation theory in r²SCAN, at Γ in one to three of its cells.", "known_error": "In our tests, mostly on vacancies, H and main-group guests in oxides and nitrides, a site's thermodynamic level in HSE06 moved by 0.05 eV in VASP at the same structures (root mean square), by 0.2 in a cell four times as large, and by 0.2 with 60% more starts, which moved a mean of six sites by 0.1. Most hardly moved, and a few by 1 eV or more. Those starts moved HSE06's vertical levels by 0.4 eV, and formation energies in both HSE06 and r²SCAN by 0.2, apart from two sites in Si₃N₄. Where we compared them, HSE06's gaps of such cells lay from about 1.5 eV under measured ones (SiO₂ and AlN) to about 1 over (Nb₂O₅), so whether a level near an edge is in a real film's gap isn't settled.", "check_against_measurements": "We found no measured level of an identified defect in an amorphous nitride. In HSE06, eleven vertical levels in amorphous oxides were 0.9 eV from measured absorption, photoemission and detrapping energies (root mean square), which misses our bar of 0.6, though an absorption also has the attraction that these leave out. The error in a change was 1.2 eV, against 2.1 for predicting none. HSE06's thermodynamic levels in two silicate glasses failed against redox potentials in melts: under 80% of pairs were in order, and changes were worse than predicting none. A melt compensates each charge and these cells don't, and the errors follow the defect's charge, by about 1 eV for each unit.", "warnings": ["Some of these results are doubtful; see the notes after them."], "definitions": "A level is the Fermi level at which two relaxed charges are equal in energy, whatever barrier lies between them. A vertical level keeps the atoms of its first charge, and has no attraction between electron and hole. Each method's edges are its own highest filled and lowest empty levels of the same cell with nothing added. They can be tail states, and they and the film's own traps can lie on the miscoordinated atoms that a fast quench leaves. U is the level at which a charge gains an electron less that at which it loses one. It is given only at sites where every carrier is on or beside the defect, so its mean needn't be the difference of the mean levels. A carrier counts as spread if under about half of it lies in a sphere of 15 atoms' volume. So small a cell can't hold a shallow, hydrogen-like state. A state with no unpaired electron is spin-restricted. Each method has its own state of each charge, which is the lowest that it found, except that one with a spread carrier has to be 0.7 eV lower to count, and one with a carrier trapped elsewhere 0.5 eV. Charges that weren't tried can be lower, as the film itself can trap further carriers. A bond is any contact within 0.45 Å of the covalent radii's sum that no third atom bridges at over 80°. Formation energies have the Fermi level at the method's own valence edge, and exchange atoms with graphite and N₂ molecules. They leave out what the glass itself gained, where undoing the defect shows a gain. An atom's spin or share is that in its Voronoi cell.", "charges_tried": ["+2", "+1", "0", "−1"], "site": "3 of 6", "place_angstrom": [6.67, 2.21, 2.33], "bonds_of_the_N_that_was_there_in_r2scan": "Si at 1.69, Si at 1.69, Si at 1.70 Å", "the_host_cells_atoms_by_number_of_bonds_in_r2scan": {"N": {"2": 1, "3": 19}, "O": {"2": 49, "3": 1}, "Si": {"4": 40}}, "structure_before_relaxing_made_from_the_r2scan_host": {"lattice_angstrom": [[11.6, 0.267, -0.137], [0.267, 11.379, 0.111], [-0.137, 0.111, 11.269]], "positions_angstrom": {"N1": [10.66, 8.31, 9.76], "N2": [6.32, 10.65, 8.86], "N3": [9.03, 11.58, 1.66], "N4": [0.38, 2.73, 5.43], "N5": [5.75, 4.04, 0.46], "N6": [9.39, 2.13, 3.01], "N7": [0.46, 5.58, 5.05], "N8": [8.71, 9.1, 3.46], "N9": [8.63, 5.84, 7.69], "N10": [0.14, 0.65, 1.58], "N11": [10.75, 4.31, 6.97], "N12": [6.75, 9.85, 6.01], "N13": [4.08, 11.04, 10.7], "N14": [3.14, 1.03, 8.37], "N15": [11.04, 7.17, 7.24], "N16": [11.23, 8.55, 4.75], "N17": [7.51, 11.49, 4.0], "N18": [1.23, 5.93, 2.29], "N19": [3.11, 2.29, 5.88], "O20": [8.53, 3.52, 9.01], "O21": [10.58, 6.41, 0.52], "O22": [11.06, 1.41, 7.45], "O23": [10.73, 4.4, 2.2], "O24": [3.9, 9.74, 8.29], "O25": [10.17, 6.84, 2.97], "O26": [8.75, 8.47, 7.62], "O27": [2.94, 11.08, 1.73], "O28": [3.9, 3.63, 8.17], "O29": [2.16, 3.85, 3.79], "O30": [10.66, 10.77, 3.22], "O31": [3.96, 5.94, 7.03], "O32": [4.07, 2.56, 1.99], "O33": [8.33, 3.08, 0.31], "O34": [1.47, 10.13, 3.6], "O35": [3.3, 7.2, 0.8], "O36": [1.34, 1.04, 10.48], "O37": [1.55, 10.59, 7.69], "O38": [4.62, 1.1, 4.02], "O39": [4.81, 9.13, 1.45], "O40": [5.85, 6.69, 0.59], "O41": [3.05, 4.59, 0.67], "O42": [1.83, 1.27, 3.64], "O43": [1.87, 7.54, 6.35], "O44": [5.56, 0.97, 6.52], "O45": [10.76, 10.06, 7.71], "O46": [6.25, 8.66, 4.02], "O47": [3.63, 11.07, 6.06], "O48": [3.56, 2.44, 10.71], "O49": [9.65, 4.41, 4.5], "O50": [1.16, 6.38, 10.83], "O51": [8.02, 4.45, 2.36], "O52": [11.61, 11.2, 5.51], "O53": [8.81, 10.16, 10.03], "O54": [7.75, 1.23, 9.98], "O55": [11.31, 10.87, 10.62], "O56": [6.25, 4.62, 7.84], "O57": [5.22, 0.18, 1.65], "O58": [1.4, 2.96, 7.97], "O59": [4.95, 8.57, 10.26], "O60": [7.26, 5.57, 10.06], "O61": [10.77, 5.58, 9.39], "O62": [6.6, 7.23, 6.44], "O63": [3.04, 6.22, 4.48], "O64": [4.67, 5.67, 9.63], "O65": [4.3, 8.2, 5.75], "O66": [10.1, 9.19, 1.02], "O67": [8.22, 11.56, 7.68], "O68": [10.29, 2.01, 10.48], "O69": [8.93, 7.15, 5.3], "Si70": [2.94, 1.07, 10.08], "Si71": [4.12, 3.39, 0.61], "Si72": [5.16, 1.51, 2.57], "Si73": [10.22, 0.91, 2.2], "Si74": [3.32, 6.95, 5.93], "Si75": [3.11, 10.95, 7.59], "Si76": [11.1, 5.98, 1.97], "Si77": [7.33, 9.91, 4.32], "Si78": [1.48, 0.11, 2.59], "Si79": [4.7, 5.01, 8.13], "Si80": [7.89, 1.13, 2.8], "Si81": [7.65, 4.85, 8.64], "Si82": [8.73, 2.47, 10.25], "Si83": [4.25, 1.02, 5.56], "Si84": [11.66, 11.25, 7.12], "Si85": [5.82, 5.58, 10.8], "Si86": [10.34, 5.67, 7.84], "Si87": [4.74, 7.85, 0.46], "Si88": [5.88, 8.44, 5.6], "Si89": [10.32, 8.54, 8.07], "Si90": [9.41, 10.02, 2.23], "Si91": [8.19, 7.19, 6.76], "Si92": [10.2, 9.68, 10.7], "Si93": [9.71, 7.88, 4.1], "Si94": [9.41, 3.85, 3.0], "Si95": [1.88, 2.52, 4.67], "Si96": [2.24, 5.98, 0.85], "Si97": [0.07, 2.6, 7.14], "Si98": [2.92, 2.53, 7.57], "Si99": [11.06, 4.46, 5.28], "Si100": [11.49, 0.99, 10.96], "Si101": [11.18, 6.78, 10.39], "Si102": [7.14, 3.5, 1.34], "Si103": [1.76, 5.41, 3.88], "Si104": [6.72, 11.09, 7.17], "Si105": [0.36, 7.08, 5.94], "Si106": [4.88, 10.02, 9.55], "Si107": [7.88, 11.23, 9.26], "Si108": [11.73, 10.12, 4.33], "Si109": [4.36, 10.63, 1.11], "C110": [6.67, 2.21, 2.33]}}, "gap_in_hse06_ev": 5.06, "gap_in_r2scan_ev": 4.09, "levels": [{"charges": "+2/+1", "above_valence_edge_in_hse06_ev": -0.54, "below_conduction_edge_in_hse06_ev": 5.61, "above_valence_edge_in_r2scan_ev": -1.4, "notes_on_hse06": ["Here it lies below the valence edge, so charge +2 is at best metastable.", "Here a carrier lies mainly on the film's atoms beyond the defect's first neighbours at charge +1, in a trap that the film has anyway or that the defect made."]}, {"charges": "+1/0", "above_valence_edge_in_hse06_ev": 0.4, "below_conduction_edge_in_hse06_ev": 4.67, "above_valence_edge_in_r2scan_ev": -0.21, "notes_on_hse06": ["Here a carrier lies mainly on the film's atoms beyond the defect's first neighbours at charge +1, in a trap that the film has anyway or that the defect made."]}, {"charges": "0/−1", "above_valence_edge_in_hse06_ev": 2.09, "below_conduction_edge_in_hse06_ev": 2.97, "above_valence_edge_in_r2scan_ev": 1.47}], "vertical_levels": [{"from_charge": "+2", "to_charge": "+1", "above_valence_edge_in_hse06_ev": 1.8, "below_conduction_edge_in_hse06_ev": 3.26}, {"from_charge": "0", "to_charge": "+1", "above_valence_edge_in_hse06_ev": -0.67, "below_conduction_edge_in_hse06_ev": 5.73, "notes_on_hse06": ["Here it lies within the valence band."]}, {"from_charge": "0", "to_charge": "−1", "above_valence_edge_in_hse06_ev": 3.22, "below_conduction_edge_in_hse06_ev": 1.84}, {"from_charge": "−1", "to_charge": "0", "above_valence_edge_in_hse06_ev": 1.0, "below_conduction_edge_in_hse06_ev": 4.06}], "states_in_hse06": [{"charge": "+2", "unpaired_electrons": 1, "carriers": "on or beside the defect", "formation_energy_in_r2scan_ev": 5.78, "correction_included_in_hse06_ev": 1.37, "bonds_of_the_added_C": "O at 1.40, Si at 1.80, Si at 1.83 Å", "new_bonds_between_anions": ["O32–C110 at 1.40 Å"], "atoms_with_most_spin": [{"atom": "C110", "spin": 0.7}, {"atom": "O32", "spin": 0.13, "from_the_added_atom_angstrom": 1.4, "bonds": "C at 1.40, Si at 1.80, Si at 1.97 Å"}], "other_minima": [{"uncorrected_energy_over_this_in_hse06_ev": 1.03, "unpaired_electrons": 3, "carriers": "some trapped elsewhere in the film"}], "unpaired_electrons_tried_in_either_method": [1, 3], "starts": {"HSE06": 3, "r²SCAN": 12}, "largest_force_ev_per_angstrom": 0.025, "relaxed_positions_of_atoms_that_moved_over_0.15_angstrom": {"N5": [5.84, 4.1, 0.33], "N17": [7.18, 11.54, 3.73], "O32": [5.19, 2.29, 2.12], "O33": [8.51, 3.18, 0.19], "O35": [3.32, 6.89, 0.63], "O37": [1.47, 10.63, 7.99], "O38": [4.32, 0.74, 4.07], "O39": [4.44, 8.94, 1.48], "O41": [3.16, 4.32, 0.99], "O47": [3.43, 11.0, 6.2], "O48": [3.72, 2.26, 10.98], "O50": [1.15, 5.99, 10.85], "O52": [11.81, 11.15, 5.58], "O57": [5.26, -0.21, 1.67], "Si71": [4.37, 3.32, 0.66], "Si72": [5.42, 0.71, 2.95], "Si75": [3.03, 10.92, 7.77], "Si80": [7.87, 1.17, 2.65], "Si83": [4.08, 0.88, 5.66], "Si85": [5.84, 5.67, 10.67], "Si96": [2.25, 5.73, 0.88], "Si102": [7.31, 3.69, 1.12], "Si109": [4.24, 10.48, 1.1], "C110": [6.59, 2.33, 2.04]}}, {"charge": "+1", "unpaired_electrons": 2, "carriers": "some trapped elsewhere in the film", "lowest_of_the_charges_tried_at_fermi_levels": "below 0.40 eV", "formation_energy_in_r2scan_ev": 4.38, "correction_included_in_hse06_ev": 0.36, "bonds_of_the_added_C": "Si at 1.76, Si at 1.78, Si at 1.80 Å", "atoms_with_most_spin": [{"atom": "N17", "spin": 0.81, "from_the_added_atom_angstrom": 2.8, "bonds": "Si at 1.68, Si at 1.69 Å"}, {"atom": "C110", "spin": 0.8}], "other_minima": [{"uncorrected_energy_over_this_in_hse06_ev": 0.82, "unpaired_electrons": 0, "carriers": "on or beside the defect"}, {"uncorrected_energy_over_this_in_hse06_ev": 1.25, "unpaired_electrons": 2, "carriers": "on or beside the defect"}], "unpaired_electrons_tried_in_either_method": [0, 2], "starts": {"HSE06": 4, "r²SCAN": 15}, "largest_force_ev_per_angstrom": 0.019, "relaxed_positions_of_atoms_that_moved_over_0.15_angstrom": {"N17": [7.75, 11.39, 4.05]}}, {"charge": "0", "unpaired_electrons": 1, "carriers": "on or beside the defect", "lowest_of_the_charges_tried_at_fermi_levels": "above 0.40 eV and below 2.09 eV", "formation_energy_in_r2scan_ev": 4.18, "bonds_of_the_added_C": "Si at 1.77, Si at 1.77, Si at 1.78 Å", "atoms_with_most_spin": [{"atom": "C110", "spin": 0.78}], "unpaired_electrons_tried_in_either_method": [1], "starts": {"HSE06": 1, "r²SCAN": 13}, "largest_force_ev_per_angstrom": 0.016, "relaxed_positions_of_atoms_that_moved_over_0.15_angstrom": {"N17": [7.64, 11.49, 4.15]}}, {"charge": "−1", "unpaired_electrons": 0, "lowest_of_the_charges_tried_at_fermi_levels": "above 2.09 eV", "formation_energy_in_r2scan_ev": 5.64, "correction_included_in_hse06_ev": 0.35, "bonds_of_the_added_C": "Si at 1.72, Si at 1.73, Si at 1.73 Å", "unpaired_electrons_tried_in_either_method": [0], "starts": {"HSE06": 1, "r²SCAN": 7}, "largest_force_ev_per_angstrom": 0.011, "relaxed_positions_of_atoms_that_moved_over_0.15_angstrom": {"N17": [7.7, 11.47, 4.16], "O38": [4.5, 0.93, 3.98], "O51": [8.14, 4.54, 2.27], "Si80": [7.88, 1.2, 2.94], "C110": [6.64, 2.35, 2.6]}}], "notes_on_the_results": {"warnings": ["HSE06 often shares a hole between two O in silica, as at five of our six sites of Al there, where spin resonance finds it on one.", "In Si₃N₄, in both HSE06 and r²SCAN, a longer search lowered a few sites of defects in place of N by 2 eV or more, as the network rebonded about them, so these formation energies are the least settled."]}}